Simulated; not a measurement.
{"precursor": "Ru(EtCp)₂ [bis(ethylcyclopentadienyl)ruthenium]", "inhibitor": "Si(nBu)(OH)₃ [butyltrihydroxysilane]", "co-reactant": "H₂ [hydrogen]", "series": ["Selective deposition: Ru(EtCp)₂ [bis(ethylcyclopentadienyl)ruthenium], after each inhibitor, on two surfaces."], "method": "Plane-wave PAW DFT, on periodic slabs. Learned potentials quenched any glass and proposed the poses and paths, and r²SCAN+rVV10 refined the lowest, so it gives the structures, bond lengths and charges. The other functionals' energies are single points on those structures, with hybrids only where the slab has a gap. A lower pose or path may exist, and only a few sorts of first reaction were searched. On a layer those were up to three sorts at what is left of the surface, and one attack on the inhibitor.", "known_errors": "Such calculations failed our test of whether they predict a measured selectivity. A kinetic rule, which we fixed beforehand, turned their energies into a call of growth on one surface, on the other, or with no selectivity. It was right for 22 of 50 published cases (44%), where always saying “no selectivity” is right for 25. Of the 25 selective cases it got 6 and had 3 backwards, and it called 9 of the other 25 selective. Where all the functionals agreed it was right for 19 of 38. On 24 further cases it got 11, as does that same guess. This tests the slabs, the energies and that rule together, and says nothing of any one energy's accuracy. The simpler comparisons of rates that are given here weren't tested themselves, and neither they nor the methods' agreement should be read as a forecast of whether or where a film grows. Each surface is one small, ideal patch, which is taken to stay as it is. A rate is that of the most reactive site that was found, however scarce, so a face with few such sites can seem as reactive as one with many. Steps, grain boundaries, dirt, later reactions, the precursor's decomposition in the gas and the growth of nuclei are left out, so a ratio of first steps' rates isn't a film's selectivity. This method's transition states missed our check against measurements: r²SCAN+rVV10 put 18 of 19, mostly of small molecules on silicon and metals, lower against the gas than experiments do, and was off by 0.38 eV on average (76% of their mean size, or 3.7 decades in a rate at 250 °C), and rev-vdW-DF2 by 0.30 eV (59%). A second check judged r²SCAN+rVV10's mean errors by pass marks that we fixed beforehand. Its measurements are mostly of small molecules, and its desorptions mostly of weakly bound ones, near 200 K. The 55 free-energy barriers to desorption from metals were 22% off, mostly too high, which passes, but is no better than guessing one value for all (rev-vdW-DF2 was 30% off, mostly too low, and misses). Without Au and Ag r²SCAN+rVV10's error is 32%, which would miss. The 31 on bare oxides and graphite were 18% off, which passes (rev-vdW-DF2 was 29% off, and misses). The 20 prefactors of desorption were 1.5 decades off, mostly too high, which only just passes, but is no better than guessing one value for all. The 16 free-energy barriers to a first reaction on metals were 26% off, mostly too low, which misses (rev-vdW-DF2 was 26% off, mostly too low, and misses). The 14 free-energy barriers to a layer's decomposition on metals were 51% off, mostly too high, which misses, and is no better than guessing one value for all (rev-vdW-DF2 was 50% off, and misses). The worst was four times too high, in a perfect layer that left its fragments no free site, and 3 more layers gave no value. The 10 chances that a precursor reacts at a collision were 4.2 decades off, too high in 8, which misses, and is no better than guessing one value for all (rev-vdW-DF2 was 4.0 decades off, too high in 8, and misses). About half of those references are our estimates from the dose that saturates a face, whereas the calculation is for its best site. The 12 chances that H₂ or CH₄ reacts at a collision with a metal were 1.6 decades off, too high in 12, which passes (rev-vdW-DF2 was 1.0 decades off, too high in 10, and passes). The 43 full layers' densities were 27% off, which misses. On metals the outcome was right for 42 of 43 molecules that react on heating, and 18 of 27 that leave whole, which misses. Another 5 of its slowest cases hadn't ended. No rate was checked for a precursor of Mo, Ru or Hf, on a native oxide, or for any precursor on a layer. The Si₃N₄ slab isn't in its lowest form. The values here count from the slab as it was prepared, unless they say otherwise.", "definitions": "Energies are electronic ones, in eV, with no zero-point term. A binding energy, a top and a reaction energy count from the surface and the molecule apart, and are negative where they lie lower. A reaction's top is its highest saddle, or what stands in for one, and its products may lie higher still. Its barrier is that top above the whole molecule's bound state, as it's given. No barrier was searched between that state and the gas or a path's start, so the desorption barrier is taken as the binding's size. A reaction's values are those of the site where its path was followed, and its product may lie lower at another. A table of the fastest reaction's rates takes each method's own fastest at each temperature. But on a layer each reaction's way in from the gas was followed too, and gives the top where it's the harder step. A layer's loss counts from the intact layer, with any co-reactant apart. It's that of one of the better-held molecules, so a weaker one may go sooner, and the last ones later. A method that has no value for it is given r²SCAN+rVV10's in the fates. Those and the uptakes are a freshly dosed layer's, before any co-reactant. A star marks what is bound to the surface, and ·H a molecule or ligand that has taken up a hydrogen.", "rates": {"about": "Rates are by transition-state theory, from each named method's energies on r²SCAN+rVV10's structures, with a value for each temperature. The spread is the range of the methods' logarithms. rev-vdW-DF2 and optB88-vdW are close kin, so their agreement shows little. Gases are ideal, with their translation, rigid rotation, symmetry number and spin. Calculated vibrations are r²SCAN+rVV10's harmonic ones, of the whole molecule and of the surface's light atoms that it engages. A small imaginary one counts as real, and any under 50 cm⁻¹ is raised to that. Estimated vibrations come from a rule of ours, which turns a gas's rigid motions into soft vibrations and is fitted to calculated ones, so their prefactors are only typical ones. On 919 calculated states, most of them outside that fit, it misses the free energy's thermal part by 12% on average (about 13-fold in a rate at 280 °C), and by far more with bulky ligands, so it's shifted to match a like calculated state where there is one. For a bulky precursor that is bonded or reacting on an insulator's layer, that shift instead comes from fits of ours to how tightly its structure is held, made on about 4,000 calculated states. With each face left out in turn, they miss those states' thermal part by 5% on average (about threefold in a rate at 250 °C). They're less sure in the most crowded states, and at a top that is no saddle. On a conductor's layer the same fits are used, and are less sure, since they were made on insulators. They're corrected there by half of their mean miss on the clean face, for that precursor or else for others. Every site is taken to cover 0.2 nm², to match the calculated one, to ignore its neighbours and to trap each molecule that strikes it while it's empty. Desorption follows from that by detailed balance. “At once” marks a constant over kT/h, about 10¹³ s⁻¹, where this theory fails and no spread is given. A reaction's rate is how fast an unreacted site is converted for good, if that were its only reaction. A product can fall back until its by-product leaves, or until a further step uses it up, which is assumed to take a second. Only the time that a site spends unreacted is counted, so a rate can exceed that step's. A layer's group that leaves as a molecule counts as lost only once it's in the gas. An H atom that splits off an arriving molecule on a metal is assumed not to return. The rate includes the wait for a molecule, so it can't exceed the collisions, and methods that all reach that limit may still differ on the barrier. Tunnelling, other conformers and a weakly bound molecule's free gliding are left out, so the spread isn't the whole error. These are single steps on an ideal face, and not rates of growth.", "celsius": [150, 250, 350], "pressures_Pa": {"precursor": 10, "inhibitor": 100, "co-reactant": 100}}, "surfaces": {"TiN(100)": {"is": "bare TiN(100)", "work_function_eV": {"r²SCAN+rVV10": 2.79}}, "Si₃N₄": {"is": "amorphous Si₃N₄ with 4.3 NH₂ and 4.3 NH per nm²", "note": "This is one patch of 1.2 nm² of one glass, whose sites differ from each other and from other patches'. Its top has tetrahedra that share an edge, which may be unusually reactive.", "slab's_band_edges_from_the_vacuum_eV": {"r²SCAN+rVV10": {"highest_filled": -4.53, "lowest_empty": -0.76}, "HSE06-D3(BJ)": {"highest_filled": -5.15, "lowest_empty": -0.75}}}}, "precursor_on_the_clean_surfaces": {"TiN(100)": {"cell": "1.16 nm², 104 atoms before the gas, 3×3 k-points and 510 eV", "doubts": ["Some of these results are doubtful; see the notes after them."], "whole_molecule": {"held_by": "no bond or hydrogen bond, going by distances", "shortest_distances_Å": {"its C to the face's Ti": 2.78}, "bader_charge_of_the_bound_molecule_e": -0.08, "binding_energy_eV": {"r²SCAN+rVV10": -1.09, "rev-vdW-DF2": -0.86, "optB88-vdW": -1.1, "spread": "0.24 eV (22%)"}, "vibrations": "calculated", "desorption": {"log10_prefactor_per_second_at_250_C": 17.9, "log10_rate_constant_per_second": {"r²SCAN+rVV10": [5.9, 8.2, 9.8], "rev-vdW-DF2": [8.6, 10.4, 11.6], "optB88-vdW": [5.8, 8.2, 9.7], "spread": [2.8, 2.2, 1.9]}}}, "fastest_reaction_by_r²SCAN+rVV10_at_250_C": {"equation": "Ru(EtCp)₂ → C₁₄H₁₇Ru* + H*, by C–H scission, on the face's metal atoms", "doubts": ["Some of these results are doubtful; see the notes after them."], "sort": "scission of one of its C–H bonds on the face's metal atoms", "lengths_at_its_top_Å": {"C–H, parting": 2.07}, "bader_charge_of_the_gas's_atoms_at_its_end_e": -1.14, "reaction_energy_eV": {"r²SCAN+rVV10": -0.68, "rev-vdW-DF2": -0.2, "optB88-vdW": -0.58, "spread": "0.48 eV (71%)"}, "vibrations": "calculated", "log10_prefactor_per_second_at_250_C": 13.2, "notes_on_the_results": {"doubts": ["By r²SCAN+rVV10 at 250 °C its H could return within a second, so its rate holds only if that H is carried off.", "On its path the molecule comes near its periodic image, so the values include that contact.", "Its reaction energy is that of a lower form of the product, to which no way was calculated."]}}, "other_reactions": [{"equation": "Ru(EtCp)₂ → C₁₄H₁₇Ru* + H*, by C–H scission, with the H going to the face's N", "doubts": ["Some of these results are doubtful; see the notes after them."], "r²SCAN+rVV10": {"reaction_energy_eV": -0.38}, "notes_on_the_results": {"doubts": ["At 250 °C its product mostly falls back.", "On its path the molecule comes near its periodic image, so the values include that contact."]}}, {"equation": "Ru(EtCp)₂ → Ru(EtCp)* + EtCp*", "r²SCAN+rVV10": {"reaction_energy_eV": -1.98}}], "notes_on_the_results": {"doubts": ["The program warned of the electronic state or energy of the bound molecule (density in vacuum)."]}}, "Si₃N₄": {"cell": "1.16 nm², 105 atoms before the gas, 1×1 k-points and 510 eV", "doubts": ["Some of these results are doubtful; see the notes after them."], "whole_molecule": {"held_by": "no bond or hydrogen bond, going by distances", "shortest_distances_Å": {"its H to the face's Si": 2.65}, "bader_charge_of_the_bound_molecule_e": -0.01, "binding_energy_eV": {"r²SCAN+rVV10": -0.91, "rev-vdW-DF2": -0.8, "optB88-vdW": -1.08, "HSE06-D3(BJ)": -1.05, "ωB97M-V": -1.04, "spread": "0.28 eV (31%)"}, "vibrations": "calculated", "desorption": {"log10_prefactor_per_second_at_250_C": 17.6, "log10_rate_constant_per_second": {"r²SCAN+rVV10": [8.0, 9.8, 11.0], "rev-vdW-DF2": [9.3, 10.9, 12.0], "optB88-vdW": [6.0, 8.2, 9.7], "HSE06-D3(BJ)": [6.3, 8.5, 9.9], "ωB97M-V": [6.5, 8.6, 10.0], "spread": [3.3, 2.7, 2.3]}}}, "fastest_reaction_by_r²SCAN+rVV10_at_250_C": {"equation": "N–H* + Ru(EtCp)₂ → N–Ru(EtCp)* + EtCpH", "doubts": ["Some of these results are doubtful; see the notes after them."], "sort": "exchange of its EtCp with the face's N–H", "lengths_at_its_top_Å": {"N–H, parting": 1.43, "H–C, forming": 1.29, "Ru–N, forming": 2.11}, "reaction_energy_with_the_by_product_in_the_gas_eV": {"r²SCAN+rVV10": 1.74, "rev-vdW-DF2": 1.67, "optB88-vdW": 1.47, "HSE06-D3(BJ)": 1.69, "ωB97M-V": 1.82, "spread": "0.35 eV (20%)"}, "desorption_barrier_of_the_by_product_eV": {"r²SCAN+rVV10": 0.66, "rev-vdW-DF2": 0.56, "optB88-vdW": 0.74, "HSE06-D3(BJ)": 0.54, "ωB97M-V": 0.48, "spread": "0.26 eV (39%)"}, "vibrations": "calculated", "log10_prefactor_per_second_at_250_C": 12.3, "notes_on_the_results": {"doubts": ["A stretch of its way has no located saddle, and a higher one may lie there.", "A path with a saddle 0.18 eV lower was passed over, for its poorer product or its other stages."]}}, "notes_on_the_results": {"doubts": ["The bound molecule comes within 2.7 Å of its periodic image, so its energy includes that contact."]}}}, "inhibitor_on_the_clean_surfaces": {"TiN(100)": {"cell": "1.16 nm², 104 atoms before the gas, 3×3 k-points and 540 eV", "whole_molecule": {"held_by": "1 bond between its Si and the face's N and 3 bonds between its O and the face's Ti", "shortest_distances_Å": {"its Si to the face's N": 1.77, "its O to the face's Ti": 2.15}, "its_most_stretched_bond": "Si–O, by 12%", "bader_charge_of_the_bound_molecule_e": 0.0, "binding_energy_eV": {"r²SCAN+rVV10": -2.17, "rev-vdW-DF2": -1.76, "optB88-vdW": -1.92, "spread": "0.41 eV (19%)"}, "vibrations": "calculated", "desorption": {"log10_prefactor_per_second_at_250_C": 21.5, "log10_rate_constant_per_second": {"r²SCAN+rVV10": [-3.1, 1.6, 4.8], "rev-vdW-DF2": [1.7, 5.5, 8.1], "optB88-vdW": [-0.1, 4.1, 6.9], "spread": [4.8, 3.9, 3.3]}}}, "fastest_reaction_by_r²SCAN+rVV10_at_250_C": {"equation": "Si(nBu)(OH)₃ → C₄H₁₁O₃Si* + H*, by O–H scission, with the H going to the face's N", "doubts": ["Some of these results are doubtful; see the notes after them."], "sort": "scission of its O–H bond at the face's N", "lengths_at_its_top_Å": {"O–H, parting": 1.16, "H–N, forming": 1.37}, "bader_charge_of_the_gas's_atoms_at_its_end_e": -0.38, "reaction_energy_eV": {"r²SCAN+rVV10": -2.06, "rev-vdW-DF2": -1.69, "optB88-vdW": -1.92, "spread": "0.37 eV (18%)"}, "vibrations": "calculated", "log10_prefactor_per_second_at_250_C": 14.3, "notes_on_the_results": {"doubts": ["By r²SCAN+rVV10 at 250 °C its H could return within a second, so its rate holds only if that H is carried off."]}}, "other_reactions": [{"equation": "Si(nBu)(OH)₃ → Si(nBu)(OH)₂* + OH*", "r²SCAN+rVV10": {"reaction_energy_eV": -1.64}, "notes_on_the_results": {"doubts": ["At 250 °C its product mostly falls back."]}}]}, "Si₃N₄": {"cell": "1.16 nm², 105 atoms before the gas, 1×1 k-points and 540 eV", "whole_molecule": {"held_by": "2 hydrogen bonds between its H and the face's N and 1 hydrogen bond between its O and the face's H", "shortest_distances_Å": {"its H to the face's N": 1.81, "its O to the face's H": 2.09}, "its_most_stretched_bond": "O–H, by 4%", "bader_charge_of_the_bound_molecule_e": -0.1, "binding_energy_eV": {"r²SCAN+rVV10": -1.44, "rev-vdW-DF2": -1.32, "optB88-vdW": -1.54, "HSE06-D3(BJ)": -1.54, "ωB97M-V": -1.42, "spread": "0.22 eV (15%)"}, "vibrations": "calculated", "desorption": {"log10_prefactor_per_second_at_250_C": 20.2, "log10_rate_constant_per_second": {"r²SCAN+rVV10": [4.1, 7.2, 9.3], "rev-vdW-DF2": [5.7, 8.4, 10.3], "optB88-vdW": [3.0, 6.3, 8.5], "HSE06-D3(BJ)": [3.0, 6.3, 8.5], "ωB97M-V": [4.5, 7.5, 9.5], "spread": [2.7, 2.1, 1.8]}}}, "fastest_reaction_by_r²SCAN+rVV10_at_250_C": {"equation": "Si(nBu)(OH)₃ → C₄H₁₁O₃Si* + H*, by O–H scission, opening one of the face's Si–N bonds", "doubts": ["Some of these results are doubtful; see the notes after them."], "sort": "scission of its O–H bond", "lengths_at_its_top_Å": {"O–H, parting": 2.13, "N–Si, parting": 1.9, "H–N, forming": 1.02, "O–Si, forming": 2.43}, "bader_charge_of_the_gas's_atoms_at_its_end_e": -0.56, "reaction_energy_eV": {"r²SCAN+rVV10": -2.11, "rev-vdW-DF2": -1.93, "optB88-vdW": -2.19, "HSE06-D3(BJ)": -2.11, "ωB97M-V": -2.06, "spread": "0.26 eV (12%)"}, "vibrations": "calculated", "log10_prefactor_per_second_at_250_C": 12.3, "notes_on_the_results": {"doubts": ["On its path the molecule comes near its periodic image, so the values include that contact.", "Its reaction energy is that of a lower form of the product, to which no way was calculated."]}}, "other_reactions": [{"equation": "NH₂* + Si(nBu)(OH)₃ → C₄H₁₁O₃Si* + NH₃"}, {"equation": "N–H* + Si(nBu)(OH)₃ → N–Si(nBu)(OH)₂* + H₂O"}]}}, "inhibitor_layers": {"TiN(100)": {"form": "a layer of SiC₄H₁₁O₃ from Si(nBu)(OH)₃, held by O–Ti bonds (Si(nBu)(OH)₃ → SiC₄H₁₁O₃* + ½ H₂)", "doubts": ["Some of these results are doubtful; see the notes after them."], "molecules_in_the_cell": 10, "molecules_per_nm2": 5.6, "height_Å": 8.9, "bonds_to_the_face": {"O–Ti": {"for_each_molecule": 2.0, "mean_Å": 2.04}}, "share_of_the_face_hidden_from_above": 1.0, "widest_opening_from_above_Å": 0.0, "widest_opening_with_one_missing_Å": 1.0, "energy_of_adding_the_first_eV": {"r²SCAN+rVV10": -2.64, "rev-vdW-DF2": -2.26, "optB88-vdW": -2.54, "spread": "0.38 eV (14%)"}, "loss_by_heat": {"equation": "2 SiC₄H₁₁O₃* → SiC₄H₁₂O₃* + C₄H₁₀ + SiO₃*", "doubts": ["Some of these results are doubtful; see the notes after them."], "reaction_energy_eV": {"r²SCAN+rVV10": 1.38, "rev-vdW-DF2": 1.27, "optB88-vdW": 1.21, "spread": "0.17 eV (12%)"}, "vibrations": "calculated and estimated", "log10_rate_of_crossing_its_top_per_molecule_per_second": {"r²SCAN+rVV10": [-7.1, -3.2, -0.5], "rev-vdW-DF2": [-5.9, -2.2, 0.3], "optB88-vdW": [-6.2, -2.5, 0.1], "spread": [1.2, 1.0, 0.8]}, "notes_on_the_results": {"doubts": ["By r²SCAN+rVV10 at 250 °C its product mostly falls back, so its rate of crossing is an upper limit on its decomposing by this path.", "Bonds other than its own changed too, and the energies include that.", "In 2 SiC₄H₁₁O₃* → SiC₄H₁₂O₃* + C₄H₁₀ + SiO₃* nothing was followed to the gas. Its products lie where the path ended, which may be far above their lowest places. So the molecule may decompose nearly as fast as it crosses that top."]}}, "loss_by_H₂": {"equation": "C₄H₁₁O₃Si* + H₂ → Si(nBu)(OH)₃ + H*", "doubts": ["Some of these results are doubtful; see the notes after them."], "reaction_energy_with_the_by_product_in_the_gas_eV": {"r²SCAN+rVV10": 3.18, "rev-vdW-DF2": 2.7, "optB88-vdW": 3.02, "spread": "0.48 eV (15%)"}, "vibrations": "calculated", "log10_rate_per_molecule_per_second": {"r²SCAN+rVV10": [-30.7, -24.0, -19.5], "rev-vdW-DF2": [-30.7, -24.0, -19.5], "optB88-vdW": [-31.1, -24.4, -19.8], "spread": [0.4, 0.4, 0.3]}, "notes_on_the_results": {"doubts": ["A stretch of its way has no located saddle, and a higher one may lie there."]}}, "notes_on_the_results": {"doubts": ["The program warned of the cell with 6 molecules (density in vacuum).", "The program warned of the cell with 7 molecules (density in vacuum).", "The program warned of the cell with 8 molecules (density in vacuum).", "The program warned of the cell with 9 molecules (density in vacuum).", "The program warned of the cell with 10 molecules (density in vacuum).", "The program warned of the layer with a hole (density in vacuum)."]}}, "Si₃N₄": {"form": "a layer of SiC₄H₁₁O₃ from Si(nBu)(OH)₃, held by O–Si bonds, in place of some of the face's NH₂ (Si(nBu)(OH)₃ + NH₂* → SiC₄H₁₁O₃* + NH₃)", "molecules_in_the_cell": 4, "molecules_per_nm2": 3.4, "height_Å": 6.3, "bonds_to_the_face": {"O–Si": {"for_each_molecule": 1.0, "mean_Å": 1.63}}, "hydrogen_bonds": {"the face's N–H to its O": {"for_each_molecule": 0.8, "mean_Å": 2.15}, "its O–H to the face's N": {"for_each_molecule": 0.8, "mean_Å": 1.95}}, "share_of_the_face_hidden_from_above": 0.95, "widest_opening_from_above_Å": 1.1, "widest_opening_with_one_missing_Å": 4.2, "face's_protons_left_in_the_cell": {"N–H": 7}, "energy_of_adding_the_first_eV": {"r²SCAN+rVV10": -1.64, "rev-vdW-DF2": -1.54, "optB88-vdW": -1.74, "HSE06-D3(BJ)": -1.75, "ωB97M-V": -1.65, "spread": "0.21 eV (13%)"}, "loss_by_heat": {"equation": "C₄H₁₁O₃Si* + H* → C₄H₁₀ + H₂O₃Si*", "reaction_energy_with_the_by_product_in_the_gas_eV": {"r²SCAN+rVV10": 0.07, "rev-vdW-DF2": 0.13, "optB88-vdW": 0.28, "HSE06-D3(BJ)": 0.12, "ωB97M-V": 0.04, "spread": "0.24 eV"}, "vibrations": "calculated", "log10_rate_per_molecule_per_second": {"r²SCAN+rVV10": [-22.6, -15.9, -11.4], "rev-vdW-DF2": [-22.8, -16.1, -11.5], "optB88-vdW": [-23.7, -16.9, -12.2], "HSE06-D3(BJ)": [-23.9, -17.0, -12.3], "ωB97M-V": [-24.6, -17.5, -12.7], "spread": [2.0, 1.6, 1.3]}}, "loss_by_H₂": {"equation": "C₄H₁₁O₃Si* + H₂ → Si(nBu)(OH)₃ + H*", "reaction_energy_with_the_by_product_in_the_gas_eV": {"r²SCAN+rVV10": 2.5, "rev-vdW-DF2": 2.35, "optB88-vdW": 2.67, "HSE06-D3(BJ)": 2.47, "ωB97M-V": 2.47, "spread": "0.32 eV (13%)"}, "vibrations": "calculated", "log10_rate_per_molecule_per_second": {"r²SCAN+rVV10": [-30.7, -24.2, -19.8], "rev-vdW-DF2": [-30.2, -23.7, -19.4], "optB88-vdW": [-31.1, -24.5, -20.1], "HSE06-D3(BJ)": [-30.7, -24.2, -19.8], "ωB97M-V": [-32.3, -25.5, -20.9], "spread": [2.1, 1.8, 1.5]}}}}, "precursor_on_a_full_layer": {"TiN(100)": {"cell": "1.78 nm², with 350 atoms in the slab and its layer, 2×2 k-points and a cutoff of 540 eV", "not_searched": ["The clean face's reaction Ru(EtCp)₂ → Ru(EtCp)* + EtCp* wasn't searched here.", "The clean face's reaction Ru(EtCp)₂ → C₁₄H₁₇Ru* + H*, by C–H scission, with the H going to the face's N wasn't searched here."], "whole_molecule": {"held_by": "no bond or hydrogen bond, going by distances", "shortest_distances_Å": {"its C to an inhibitor's H": 2.74}, "height_of_its_Ru_above_the_undisturbed_layer's_highest_heavy_atom_Å": 3.6, "bader_charge_of_the_bound_molecule_e": 0.01, "binding_energy_eV": {"r²SCAN+rVV10": -0.49, "rev-vdW-DF2": -0.43, "optB88-vdW": -0.66, "spread": "0.23 eV (47%)"}, "vibrations": "estimated", "desorption": {"log10_rate_constant_per_second": {"r²SCAN+rVV10": ["at once", "at once", "at once"], "rev-vdW-DF2": ["at once", "at once", "at once"], "optB88-vdW": [11.7, 13.0, "at once"]}}}}, "Si₃N₄": {"cell": "1.16 nm², with 169 atoms in the slab and its layer, 1×1 k-points and a cutoff of 540 eV", "whole_molecule": {"held_by": "no bond or hydrogen bond, going by distances", "shortest_distances_Å": {"its Ru to an inhibitor's H": 2.86}, "height_of_its_Ru_above_the_undisturbed_layer's_highest_heavy_atom_Å": -0.1, "bader_charge_of_the_bound_molecule_e": 0.05, "binding_energy_eV": {"r²SCAN+rVV10": -0.96, "rev-vdW-DF2": -0.86, "optB88-vdW": -1.24, "HSE06-D3(BJ)": -0.92, "ωB97M-V": -1.13, "spread": "0.38 eV (40%)"}, "vibrations": "estimated", "desorption": {"log10_prefactor_per_second_at_250_C": 18.2, "log10_rate_constant_per_second": {"r²SCAN+rVV10": [8.2, 10.1, 11.4], "rev-vdW-DF2": [9.3, 11.0, 12.2], "optB88-vdW": [4.8, 7.4, 9.1], "HSE06-D3(BJ)": [8.6, 10.4, 11.7], "ωB97M-V": [6.1, 8.5, 10.0], "spread": [4.5, 3.6, 3.1]}}}, "fastest_reaction_by_r²SCAN+rVV10_at_250_C": {"equation": "[C₄H₁₀O₃Si]H* + Ru(EtCp)₂ → [C₄H₁₀O₃Si]Ru(EtCp)* + EtCpH, where the inhibitor's group is in square brackets", "sort": "an attack at the inhibitor's own O–H", "lengths_at_its_top_Å": {"O–H, parting": 1.3, "H–C, forming": 1.34, "Ru–O, forming": 2.37}, "reaction_energy_with_the_by_product_in_the_gas_eV": {"r²SCAN+rVV10": 2.31, "rev-vdW-DF2": 2.27, "optB88-vdW": 1.9, "HSE06-D3(BJ)": 2.39, "ωB97M-V": 2.28, "spread": "0.49 eV (21%)"}, "desorption_barrier_of_the_by_product_eV": {"r²SCAN+rVV10": 0.83, "rev-vdW-DF2": 0.67, "optB88-vdW": 0.81, "HSE06-D3(BJ)": 0.51, "ωB97M-V": 0.75, "spread": "0.32 eV (39%)"}, "vibrations": "estimated", "log10_prefactor_per_second_at_250_C": 11.6}}}, "precursor_on_a_layer_with_one_molecule_missing": {"TiN(100)": {"cell": "1.78 nm², with 331 atoms in the slab and its layer, 2×2 k-points and a cutoff of 540 eV", "not_searched": ["The clean face's reaction Ru(EtCp)₂ → Ru(EtCp)* + EtCp* wasn't searched here.", "The clean face's reaction Ru(EtCp)₂ → C₁₄H₁₇Ru* + H*, by C–H scission, with the H going to the face's N wasn't searched here.", "The products of scission of one of its C–H bonds on the face's metal atoms didn't keep their bonds as DFT relaxed them."], "whole_molecule": {"held_by": "no bond or hydrogen bond, going by distances", "shortest_distances_Å": {"its H to an inhibitor's H": 2.13}, "height_of_its_Ru_above_the_undisturbed_layer's_highest_heavy_atom_Å": 2.6, "bader_charge_of_the_bound_molecule_e": 0.01, "binding_energy_eV": {"r²SCAN+rVV10": -0.66, "rev-vdW-DF2": -0.59, "optB88-vdW": -0.86, "spread": "0.27 eV (41%)"}, "vibrations": "estimated", "desorption": {"log10_prefactor_per_second_at_250_C": 18.2, "log10_rate_constant_per_second": {"r²SCAN+rVV10": [11.8, 13.0, "at once"], "rev-vdW-DF2": [12.6, "at once", "at once"], "optB88-vdW": [9.3, 11.0, 12.2], "spread": [3.3, null, null]}}}}, "Si₃N₄": {"cell": "1.16 nm², with 153 atoms in the slab and its layer, 1×1 k-points and a cutoff of 540 eV", "whole_molecule": {"held_by": "no bond or hydrogen bond, going by distances", "shortest_distances_Å": {"its C to an inhibitor's H": 2.1}, "height_of_its_Ru_above_the_undisturbed_layer's_highest_heavy_atom_Å": -2.0, "bader_charge_of_the_bound_molecule_e": 0.02, "binding_energy_eV": {"r²SCAN+rVV10": -1.25, "rev-vdW-DF2": -1.2, "optB88-vdW": -1.63, "HSE06-D3(BJ)": -1.29, "ωB97M-V": -1.42, "spread": "0.43 eV (34%)"}, "vibrations": "estimated", "desorption": {"log10_prefactor_per_second_at_250_C": 18.2, "log10_rate_constant_per_second": {"r²SCAN+rVV10": [4.6, 7.3, 9.0], "rev-vdW-DF2": [5.3, 7.8, 9.5], "optB88-vdW": [0.2, 3.6, 6.0], "HSE06-D3(BJ)": [4.2, 6.9, 8.7], "ωB97M-V": [2.7, 5.7, 7.7], "spread": [5.1, 4.2, 3.5]}}}, "fastest_reaction_by_r²SCAN+rVV10_at_250_C": {"equation": "[C₄H₁₀O₃Si]H* + Ru(EtCp)₂ → [C₄H₁₀O₃Si]Ru(EtCp)* + EtCpH, where the inhibitor's group is in square brackets", "sort": "an attack at the inhibitor's own O–H", "lengths_at_its_top_Å": {"O–H, parting": 1.28, "H–C, forming": 1.32, "Ru–O, forming": 2.18}, "reaction_energy_with_the_by_product_in_the_gas_eV": {"r²SCAN+rVV10": 1.93, "rev-vdW-DF2": 1.89, "optB88-vdW": 1.56, "HSE06-D3(BJ)": 2.07, "ωB97M-V": 1.98, "spread": "0.51 eV (26%)"}, "desorption_barrier_of_the_by_product_eV": {"r²SCAN+rVV10": 1.91, "rev-vdW-DF2": 1.83, "optB88-vdW": 1.98, "HSE06-D3(BJ)": 1.69, "ωB97M-V": 1.82, "spread": "0.29 eV (15%)"}, "vibrations": "estimated", "log10_prefactor_per_second_at_250_C": 12.5, "notes_on_the_results": {"doubts": ["The search met a form of the layer that lies 0.21 eV below the one that it was given, and its energies count from that."]}}, "other_reactions": [{"equation": "N–H* + Ru(EtCp)₂ → N–Ru(EtCp)* + EtCpH", "doubts": ["Some of these results are doubtful; see the notes after them."], "r²SCAN+rVV10": {"reaction_energy_with_the_by_product_in_the_gas_eV": 2.35}, "notes_on_the_results": {"doubts": ["Its saddle wasn't followed down to the reactants and the products.", "The search met a form of the layer that lies 0.21 eV below the one that it was given, and its energies count from that."]}}], "notes_on_the_results": {"doubts": ["The search met a form of the layer that lies 0.21 eV below the one that it was given, and its energies count from that."]}}}, "comparison": {"about": "These are calculated steps on ideal slabs, and no forecast of whether or where a film grows, even where the methods agree. A rule that we built on such steps called 22 of 50 published cases of selective deposition rightly (44%), where always saying “no selectivity” gets 25. What follows comes from the same states as the rates above. The precursor's uptake is how often an empty site gains it for at least a second. Where the bound molecule stays that long, every collision is assumed to count, less any that a calculated saddle before that state turns back. Otherwise it's the collisions times the chance of its likeliest reaction that leaves its central atom there. It has a range where a product can fall back or carry that atom off, or where the whole molecule, if it ignored its neighbours, would fill most sites but leaves within a second, as the further step that uses that state up takes a second or no time. Where r²SCAN+rVV10 has a by-product leave within that second, its calculated exit is the further step, and gives no range. A form that loses an H to a metal, or an acidic one to a bare metallic nitride's N or a metal's adsorbed O (whose hop to the metal is assumed), stays instead unless it's over 0.2 eV uphill in free energy, with that H adsorbed or gone as H₂ at 0.1 Pa, and always where we lack the H's energy. The layer is then taken to be complete, unless heat removes one of its molecules, or takes one over the top of a scission on a metal (other than a β hydrogen's), within a second, which may only thin it, and the precursor then has no rate. Nor has it where a form that wouldn't last crosses such a top, or loses one of two fragments other than H, sooner than it returns to the gas. Otherwise, where no form stays the surface is taken to be clean, though a few molecules may still break there, and where only another form does, whose layer wasn't calculated, the precursor has no rate. A layer is full by our own cut-off on what a further molecule gains, and a missing molecule's site is as it was before the inhibitor came. Further bonds, cross-links and reactions of a molecule's leftover ligands are left out, and only a few sorts of loss were searched. A form that has given off a by-product is assumed not to return, though on a hydroxylated oxide it might, by taking a neighbouring OH's proton.", "the_inhibitor's_fate": {"TiN(100)": {"r²SCAN+rVV10": ["stays", "stays", "stays"], "rev-vdW-DF2": ["stays", "stays", "thins or decomposes"], "optB88-vdW": ["stays", "stays", "thins or decomposes"]}, "Si₃N₄": {"r²SCAN+rVV10": ["stays", "stays", "stays"], "rev-vdW-DF2": ["stays", "stays", "stays"], "optB88-vdW": ["stays", "stays", "stays"], "HSE06-D3(BJ)": ["stays", "stays", "stays"], "ωB97M-V": ["stays", "stays", "stays"]}}, "log10_of_the_precursor's_uptake_on_TiN(100)_over_that_on_Si₃N₄": {"without the inhibitor": {"r²SCAN+rVV10": ["16.6 to 21.8", "13.5 to 17.7", "11.4 to 15.0"], "rev-vdW-DF2": ["14.8 to 18.7", "12.1 to 15.2", "10.2 to 12.9"], "optB88-vdW": ["14.2 to 17.1", "11.6 to 13.9", "9.8 to 11.8"], "spread": [4.7, 3.8, 3.2]}}, "at_250_C": {"the inhibitor": "On Si₃N₄ one more molecule would still lower the free energy, by about 0.7 eV, so a real layer may be denser, and may block better. On Si₃N₄ each of its molecules keeps a reactive group on its Si, whose further reactions are left out.", "without the inhibitor": "On Si₃N₄ the precursor is taken up by reacting (N–H* + Ru(EtCp)₂ → N–Ru(EtCp)* + EtCpH), at under 10^-10 s⁻¹. On Si₃N₄ part of that reaction's way has no calculated top, so the rate may be too high. On Si₃N₄ that reaction may have an easier way than the one that is given, so the rate may be too low."}}, "run_times": {"about": "Measured hours of all the calculations that this pair draws on, most of which other records share. A card is a GPU.", "programs": ["dft", "dft", "PET-MAD-S 1.6.0", "simple-dftd3 1.7"], "r²SCAN+rVV10": {"core_hours": 2684.01, "card_hours": 0.33}, "rev-vdW-DF2": {"core_hours": 184.02}, "optB88-vdW": {"core_hours": 219.66}, "HSE06-D3(BJ)": {"core_hours": 68.96, "card_hours": 0.05}, "ωB97M-V": {"core_hours": 253.9, "card_hours": 0.07}, "searches, and other runs": {"core_hours": 1520.37, "card_hours": 0.3}}}